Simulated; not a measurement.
{"fragment": "cyclo[CH2CH2CH2CHCH]", "formula": "C5H8", "face": "NiAl(110)", "about": "Part of a network of reactions for the thermal atomic layer deposition of NiAl on itself. The slab was cut from the crystal at rev-vdW-DF2's lattice (a = 2.881 Å), and is 6.2 Å thick, with its lowest 50% of atoms held and Al and Ni outermost. In rev-vdW-DF2 it had the lowest surface energy of 8 endings of 5 low-index faces that aren't polar, each in its smallest cell, at chemical potentials midway between those of the film's equilibria with its two neighbouring solids. In rev-vdW-DF2's tests of this slab with Cl, CO and an adatom, a finer k-mesh than the energies' moved an energy of adsorption by up to 0.02 eV (1.2%), a wider cell (where the site was the same) by 0.01 eV (1.1%), and more held layers by 0.04 eV (2.9%), where the percentages are of those energies' mean size.", "method": "Plane-wave PAW DFT. rev-vdW-DF2 made the structures and vibrations, from starts that learned potentials proposed, and r²SCAN+rVV10, optB88-vdW and RPBE are single points on those structures. optB88-vdW is close kin to rev-vdW-DF2, so their agreement shows little, and RPBE has no dispersion, so it binds large fragments too weakly. A star marks what is adsorbed. Each fragment is alone in its cell on a clean face, where a film that grows is crowded and rough. Energies are electronic, with no zero-point energy unless they say so. The slab is Al32Ni32, with its lowest 32 atoms held, in a cell of 0.94 nm² by 25 Å, with a dipole correction. Its k-mesh is 2×2 shifted for structures and 3×3 for energies, which are extrapolated from a Gaussian smearing of 0.2 eV. Each energy had a search for lower electronic states. rev-vdW-DF2's also tested for a magnet, and the other methods have spin only where it found one. Free molecules and solids were relaxed in rev-vdW-DF2 too, in cells and meshes of their own, and each method has one cutoff for them and the slab. Atoms count as bonded within 1.22 times the sum of their covalent radii plus 0.1 Å, and hollows of different stacking aren't told apart. Wavenumbers are with the slab held still, so by the reduced mass the stretch of a bond to one of its atoms is too low, by up to about half where that atom is much the lighter.", "search": "The learned potential PET-MAD relaxed 64 starts, which were made by docking it at random sites. It then tried 32 changes to the lowest. Another learned potential relaxed 96 more starts. DFT relaxed 5 of the proposed structures.", "known_errors": ["Against 9 binding energies of H, O and small molecules on Ru, Rh and Ir, derived from measurements, the mean absolute error was 0.33 eV (29% of the mean size) in rev-vdW-DF2, 0.49 (43%) in r²SCAN+rVV10, 0.33 (29%) in optB88-vdW and 0.29 (25%) in RPBE. In rev-vdW-DF2, all of them were too strong. RPBE's error is mostly that of NH₃ and two alkanes, which it binds too weakly or not at all. In rev-vdW-DF2, 7 differences between them of over 0.2 eV (0.61 on average) were 25% off, and 100% had the right sign. So rev-vdW-DF2 missed our pass mark (0.2 eV and 25%, with differences under 50% off and 85% right in sign). Trends between faces are barely tested. No measured case had a halogen, a precursor or a large ligand, or was on Mo or a compound.", "A random 75 early fragments were searched again, about three times as hard and from another seed. In rev-vdW-DF2 that found a state over 0.1 eV lower (3% of a mean formation energy) in 6 of them, by at most 0.8 eV. The larger ones among them had had about 50 to 65 starts on PET-MAD, where later ones have 112."], "adsorption_energy_eV": {"reaction": "cyclo[CH2CH2CH2CHCH](g) → cyclo[CH2CH2CH2CHCH]*", "rev-vdW-DF2": -0.52, "r²SCAN+rVV10": -0.57, "optB88-vdW": -0.6, "RPBE": 0.21, "range": "0.81 eV, 171% of their mean size (0.08 eV without RPBE)", "signs": "differ, but only by RPBE's"}, "formation_energy_eV": {"reaction": "5 CH4(g) → cyclo[CH2CH2CH2CHCH]* + 6 H2(g)", "rev-vdW-DF2": 4.29, "r²SCAN+rVV10": 4.85, "optB88-vdW": 4.21, "RPBE": 5.58, "range": "1.37 eV, 29% of their mean size (0.64 eV without RPBE)", "signs": "agree"}, "desorption": {"about": "Whole, by detailed balance with an ideal gas, assuming that every collision sticks with no barrier, on 15 sites a nm². It may react sooner. The adsorbate's atoms vibrate harmonically on a rigid slab, with imaginary modes and those under 50 cm⁻¹ raised to that, which understates the entropy of what is loosely bound.", "°C": [200, 300, 400], "rev-vdW-DF2_zero_point_change_on_adsorbing_eV": 0.01, "free_energy_of_adsorption_at_10_Pa_eV": {"rev-vdW-DF2": [0.67, 0.9, 1.14], "r²SCAN+rVV10": [0.61, 0.85, 1.08], "optB88-vdW": [0.59, 0.83, 1.06]}, "log10_rate_constant_per_s": {"rev-vdW-DF2": [11.1, 11.9, 12.4], "r²SCAN+rVV10": [10.5, 11.4, 12.0], "optB88-vdW": [10.3, 11.2, 11.9], "range": [0.8, 0.7, 0.5]}, "unbound_at_this_structure_or_too_weakly_bound_for_a_rate_in": ["RPBE"]}, "in_rev-vdW-DF2": {"bonded": "no bond to the slab", "bonds_to_the_slab_Å": "none, and the nearest contact is 2.72 Å", "own_bonds_Å": {"C1–C3": 1.35, "C3–C5": 1.5, "C5–C8": 1.55, "C1–C11": 1.5, "C8–C11": 1.55}, "bader_charge_e": -0.04, "bader_charges_e": {"C1": -0.09, "C3": -0.09, "C5": 0.03, "C8": 0.04, "C11": 0.03}, "work_function_eV": {"clean": 4.89, "with_it": 4.27}, "largest_move_of_a_slab_atom_Å": 0.09, "wavenumbers_cm-1": "41 51 61 71 103 118 135 363 618 705 767 774 860 884 888 930 957 1018 1018 1094 1110 1181 1192 1245 1265 1282 1339 1414 1415 1439 1578 2894 2896 2899 2927 2928 3002 3068 3087", "poses_and_their_eV_above_it_on_the_structures_mesh": [["no bond to the slab", 0.0], ["C to 1 Ni (×2)", 0.03]], "structure_Å": "C1 0.00 0.00 3.00; H2 -0.02 -1.07 2.77; C3 -1.08 0.81 2.99; H4 -2.10 0.48 2.76; C5 -0.75 2.20 3.44; H6 -1.13 2.97 2.74; H7 -1.23 2.41 4.41; C8 0.80 2.20 3.54; H9 1.22 2.77 2.69; H10 1.16 2.69 4.45; C11 1.24 0.72 3.45; H12 1.57 0.32 4.42; H13 2.08 0.57 2.75"}, "run_times": ["a search for a fragment's poses with the learned potential PET-MAD (77 atoms): 241 s on 16 vCPUs (AMD EPYC).", "relaxations with a learned potential, and not DFT (77 atoms): 11 s on one shared H100.", "rev-vdW-DF2 relaxation of a slab, 6 runs (64 to 77 atoms): 23 to 190 s each on 16 vCPUs (AMD EPYC, Intel Xeon).", "rev-vdW-DF2 single point on a slab, with a search for lower electronic states, 3 runs (64 to 77 atoms): 12 to 166 s each on 16 vCPUs (AMD EPYC).", "r²SCAN+rVV10 single point on a slab, with a search for lower electronic states, 2 runs (64 to 77 atoms): 68 to 113 s each on 16 vCPUs (AMD EPYC).", "optB88-vdW single point on a slab, with a search for lower electronic states, 2 runs (64 to 77 atoms): 25 to 28 s each on 16 vCPUs (AMD EPYC).", "RPBE single point on a slab, with a search for lower electronic states, 2 runs (64 to 77 atoms): 17 to 23 s each on 16 vCPUs (AMD EPYC).", "rev-vdW-DF2 force constants of an adsorbate by finite differences in the DFT code, 3 runs (77 atoms): 176 to 331 s each on 16 vCPUs (AMD EPYC)."]}